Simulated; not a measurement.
{"formula": "NiRh4CuIn2", "space_group": "P4/mmm", "property": "magnetic ground state among collinear orders", "method": {"name": "r²SCAN", "program": "dft", "known_error": "On metals of V to Ni other than oxides and halides in our tests, it told rightly whether a magnet has a net moment or is an antiferromagnet in 82 of 96, made strong magnets' net moments 14% too large on average, and gave moments to 13 of 22 that have no magnetic order. Its competing phases and elements may have used any of our builds. Put on one zero, their energies agreed within 0.13 meV per atom in nine of ten, but about one magnetic run in fifty ended in another state."}, "notes": ["The moments are spins alone, and a site's is that within a sphere whose radius is about 0.4 of its atom's shortest bond.", "Moments that are too large can reverse the polarisation's sign, as they do in iron.", "In our tests r²SCAN made most magnetic metals' net moments too large, a few by over half. A weak moment can be several times too large, and even a large one may not be real."], "caution": "Some of these results are doubtful; see the notes after them.", "structure": {"cell": {"a": 4.346, "c": 6.181}, "sites": [["Ni", "1a", 0, 0, 0], ["Rh", "4i", 0, 0.5, 0.247], ["Cu", "1d", 0.5, 0.5, 0.5], ["In", "1b", 0, 0, 0.5], ["In", "1c", 0.5, 0.5, 0]], "relaxed_in": "r²SCAN", "starting_structure": "a calculated one from the Open Quantum Materials Database"}, "values": {"magnetic_order": "ferromagnetic", "kind_of_order_is_decided_in_this_method": true, "net_moment_μB_per_formula_unit": 2.57, "magnetisation_T": 0.26, "site_moments_μB": {"Ni": 1.18, "Rh": 0.4}, "spin_polarisation_at_fermi_level_percent": -24, "list_of_orders": [{"order": "parallel spins", "energy_meV_per_magnetic_atom": 0}, {"order": "spins opposed in none of the Ni–Ni pairs at 4.35 Å and half at 6.18 Å", "energy_meV_per_magnetic_atom": 54}, {"order": "spins opposed in none of the Ni–Ni pairs at 4.35 Å and all at 6.18 Å", "energy_meV_per_magnetic_atom": 89}, {"order": "spins opposed in all of the Ni–Ni pairs at 4.35 Å and none at 6.18 Å", "energy_meV_per_magnetic_atom": 93}]}, "ground_state": {"method": "r²SCAN", "program": "dft", "energy_above_hull_meV_per_atom": 58}, "notes_on_the_results": {"notes": ["By their coarse meshes of k-points, the list's energies can be several meV off.", "The polarisation is averaged over about 0.1 eV, and is negative since it favours the minority spin.", "This is the lowest state found from nine collinear starts. The list's distances and energies, per Ni, are from rougher runs with fewer k-points, on the structure relaxed from parallel spins. With the two compared states relaxed and with the full k-points, the best other state of short period (spins opposed in none of the pairs at 4.35 Å and all at 6.18 Å) lies 72 meV per Ni higher. An order that turns over less often, as with two layers up and two down, or unevenly, as with one spin in four, lies closer to parallel spins, at +54 meV per Ni in the rougher runs, but isn't counted as the best other state. The list leaves out further states, from +106 up."]}}